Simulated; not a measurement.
{"formula": "C12H20N6O2", "space_group": "P-1", "property": "refractive index and optical absorption", "method": {"name": "r²SCAN+rVV10 by independent particles, moved to HSE06's gap, without excitons, local fields, phonons or spin–orbit coupling", "program": "dft", "known_error": "In our tests on three crystals of molecules or rare-gas atoms the refractive index was 6 to 9% too high, partly because their relaxed cells are denser than the measured ones."}, "notes": ["Local fields, which are strong in a molecule or a molecular ion, would lower the index most along its bonds, and can halve the birefringence, though they hardly changed a carbonate's.", "The onsets rest on HSE06's gap, which is too narrow in such crystals, and leave out excitons, which lower a real edge and so take back much of that error, or reverse it. In our two tests, that gap lay 0.3 and 0.4 eV above the measured edge of absorption.", "Coordinates of k are in the reciprocal axes of the conventional cell.", "The remaining notes are on the crystal's structure and ground state.", "In a crystal of molecules, the gap in r²SCAN+rVV10 was typically 35 to 45% narrower than by G₀W₀ in our tests."], "structure": {"cell": {"a": 6.296, "b": 7.164, "c": 7.663, "alpha": 93.66, "beta": 109.47, "gamma": 94.28}, "sites": [["C", "2i", 0.0316, 0.255, 0.4711], ["C", "2i", 0.1543, 0.8137, 0.8801], ["C", "2i", 0.2319, 0.6317, 0.9615], ["C", "2i", 0.2499, 0.3463, 0.4712], ["C", "2i", 0.3151, 0.895, 0.6342], ["C", "2i", 0.4703, 0.5967, 0.9692], ["H", "2i", -0.0135, 0.8359, 0.8854], ["H", "2i", 0.113, 0.5127, 0.8807], ["H", "2i", 0.2294, 0.4829, 0.4151], ["H", "2i", 0.2225, 0.638, 0.102], ["H", "2i", 0.2727, 0.9338, 0.9571], ["H", "2i", 0.3179, 0.913, 0.3605], ["H", "2i", 0.32, 0.2591, 0.3859], ["H", "2i", 0.3681, 0.3652, 0.6135], ["H", "2i", 0.4066, 0.2934, 0.9373], ["H", "2i", 0.4857, 0.6079, 0.8317], ["O", "2i", 0.5005, 0.0234, 0.2626], ["N", "2i", 0.0183, 0.774, 0.3798], ["N", "2i", 0.1434, 0.8143, 0.6874], ["N", "2i", 0.2348, 0.8636, 0.4464]], "relaxed_in": "r²SCAN+rVV10", "starting_structure": "a measured one from the Crystallography Open Database"}, "values": {"refractive_index_at_long_wavelengths": 1.65, "electronic_permittivity": 2.73, "refractive_index_at_589_nm": 1.67, "refractive_index_at_589_nm_by_polarisation": {"at 25° from b": 1.53, "nearly perpendicular to the ab plane": 1.73, "at 29° from a": 1.75}, "birefringence_at_long_wavelengths": 0.204, "birefringence_at_589_nm": 0.217, "abbe_number": 48, "onset_of_direct_absorption_at_1_per_μm_eV": 5.71, "onset_above_band_gap_eV": 0.13, "onset_of_direct_absorption_at_10_per_μm_eV": 6.04, "direct_absorption_at_589_nm_per_μm": 0, "efficiency_of_an_ideal_solar_cell_0.5_μm_thick_by_direct_absorption_percent": 0.0}, "ground_state": {"method": "r²SCAN+rVV10", "program": "dft", "energy_above_hull_meV_per_atom": 142, "magnetic_order": "none"}, "notes_on_the_results": {"notes": ["Every transition is moved up by 1.00 eV, which makes the least direct gap 5.64 eV, as in HSE06. The band gap in HSE06 is 5.59 eV, and without phonons nothing is absorbed between the two.", "The transition across r²SCAN+rVV10's least direct gap, at the zone-boundary point k = (0.5, 0, 0), is forbidden or nearly so: its Kane energy 2|p|²/m is under 0.01 eV. The first transition at that point whose mean Kane energy is 1 eV or more lies 0.43 eV higher.", "Some polarisation reaches 1 per μm at 5.67 eV, and at 6.24 eV all of them do, a spread of 0.57 eV. The first polarisation lies at 37° from c and the last at 34° from a, 75° apart.", "Up to 13 eV, the mean ε₂, smoothed by 0.1 eV, has peaks of 2.3 at 6.3 eV, 2.0 at 7.0 eV and 1.7 at 9.4 eV."]}, "run_times": {"this_property": ["HSE06 single point with band energies (40 atoms, 18 k-points, bands at 7 k-points): 18 s on 16 vCPUs (AMD EPYC).", "r²SCAN+rVV10 single point with independent-particle optics (40 atoms, 60 k-points, 142 bands, k·p interpolation between the k-points): 30 s on 16 vCPUs (AMD EPYC).", "r²SCAN+rVV10 single point with independent-particle optics (40 atoms, 60 k-points, 1 k-point for the optics, 61 empty bands): 21 s on 16 vCPUs (AMD EPYC).", "Together these used 18 vCPU-minutes."]}}